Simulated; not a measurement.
{"formula": "K2TiO3", "space_group": "Cmcm", "property": "quasiparticle band gap", "method": {"name": "G₀W₀ from r²SCAN with the DFT code's correction for the incomplete basis, without phonons or spin–orbit coupling", "program": "The DFT code, with the basis correction from", "known_error": "In our tests on 28 compounds of Ti, V or Cr, G₀W₀ from r²SCAN with the basis correction and the self-energy's diagonal alone missed 9 measured band gaps by 0.3 eV on average (by 6% in the median) and by 0.9 at worst, and was too wide in 7 and too narrow in 2. It lay from 0.27 eV below to 2.61 eV above the 19 measured optical gaps, which excitons can lower, and differed from them by 32% in the median. Spin–orbit coupling was included in 24 of those tests."}, "notes": ["Excitons absorb light below this gap: by some tens of meV in a covalent semiconductor, by up to several tenths of an eV in an oxide, and by 1 to 4 eV where molecular ions or separate groups, such as NO₂⁻ or VO₄³⁻, hold them.", "Coordinates of k are in the reciprocal axes of the conventional cell."], "caution": "Some of these results are doubtful; see the notes after them.", "values": {"band_gap_eV": 5.99, "gap_type": "direct, or nearly so", "valence_top_at": "zone-boundary point k = (1, 0, 0)", "conduction_bottom_at": "zone-boundary point k = (1, 0, 0)", "least_direct_gap_eV": 5.99, "numerical_error_eV": 0.25, "quasiparticle_weight_at_valence_top": 0.76, "quasiparticle_weight_at_conduction_bottom": 0.77, "gap_between_the_same_states_in_r²SCAN_eV": 3.98, "gap_between_the_same_states_with_bare_exchange_eV": 15.8}, "structure": {"cell": {"a": 10.029, "b": 6.955, "c": 5.446}, "sites": [["K", "8g", 0.1624, 0.1482, 0.25], ["Ti", "4c", 0, 0.5852, 0.25], ["O", "4c", 0, 0.8379, 0.25], ["O", "8e", 0.3737, 0, 0]], "relaxed_in": "r²SCAN", "starting_structure": "a calculated one from the Materials Project"}, "ground_state": {"method": "r²SCAN", "program": "dft", "energy_above_hull_meV_per_atom": 0, "band_gap_eV": 3.98, "magnetic_order": "none"}, "notes_on_the_results": {"notes": ["Other k-points, in another valley or along a flat band, lie so near an edge in energy that whether the gap is direct is too close to tell. Taken at face value, the valence band is 0.01 eV lower at a point near k = (0.58, 0.04, 0) than at the zone-boundary point k = (1, 0, 0).", "On 32 k-points, with the screening and the empty bands cut off at 100 eV, G₀W₀'s gap is an unconverged 5.99 eV between the final edge states. Extrapolating the mesh, from 16 and 32 points, changes that by −0.01 eV. The DFT code's own correction for the incomplete basis, taken from two further runs on that finer mesh, one without it and one with it and with the program's own choice of bands and screening cutoff, changes it by +0.01 eV. The numerical error is about ±0.25 eV, mostly from the basis. The basis's share of that error isn't measured for this crystal, but is taken as 40% of the correction, and at least 0.25 eV.", "The compact d levels of Ti converge very slowly with the basis in GW, so where they form a band edge, the gap rests on the DFT code's correction for that basis, and may be off by a few tenths of an eV. Its accuracy isn't established for Ti, where the error may be larger.", "As is usual, this G₀W₀ takes only the self-energy's diagonal, and linearises the quasiparticle equation. The weights Z are from the runs without the basis correction.", "The DFT code gives the quasiparticle levels and their correction for the basis, and our own scripts extrapolate them in k-points and interpolate them onto a denser mesh of k-points."]}, "run_times": {"this_property": ["G₀W₀@r²SCAN quasiparticle energies with their ground state, 2 runs (12 atoms, 479 bands, 100 eV screening cutoff): 19 s (16 k-points) and 48 s (32 k-points) on 4 vCPUs.", "r²SCAN single point with band energies (12 atoms, 75 k-points, bands at 2 k-points): 9 s on 4 vCPUs (Intel Xeon).", "G₀W₀@r²SCAN quasiparticle energies without the basis correction, with their ground state (12 atoms, 32 k-points, 479 bands, 100 eV screening cutoff): 28 s on 4 vCPUs (Intel Xeon).", "G₀W₀@r²SCAN quasiparticle energies with the basis correction, with their ground state (12 atoms, 32 k-points, 316 bands, 101 eV screening cutoff): 30 s on 4 vCPUs (Intel Xeon).", "Together these used 8.9 vCPU-minutes."]}}